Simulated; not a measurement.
{"material": "amorphous Hf₀.₇Nb₀.₃O₂.₁₅ on 4H-SiC", "family": "amorphous insulators on GaN and silicon carbide", "design": {"channel": "4H-SiC", "host": "Hf", "guest": "Nb", "share": 0.3, "nitrogen": 0}, "what": "one cell of amorphous Hf₀.₇Nb₀.₃O₂.₁₅", "formula": "Hf23Nb10O71", "method": "Quenched from the melt with the learned potential PET-MAD, which also gave the vibrations, and relaxed with its cell in r²SCAN (our DFT code). The gap with vibrations is from one snapshot, so its difference from the gap at rest is noisy. A gap is at Γ. It passes over one filled level for every 20 anions, and up to as many empty ones that are spread over fewer than ten atoms. The optical permittivity is from r²SCAN in VASP.", "check_against_measurements": {"summary": "Barriers for holes were compared with 18 photoemission values from three groups, mostly of simple oxides on GaN. A change of insulator within one group's values was 0.63 eV off, against 1.03 eV for predicting no change, but among the metal oxides alone it was hardly better than predicting no change. Barriers for electrons failed the same check (1.6 eV off, no better than no change), and oxynitrides, the interface's own dipole and the other properties are unchecked.", "properties": {"barrier for holes": {"bar": "missed, with an error in a change of 0.63 eV, where 0.5 was allowed and predicting no change gives 1.03", "least_change_taken_as_resolved": "0.65 eV"}}, "failed": {"barrier for electrons": "an error in a change of 1.63 eV, against a bar of 0.50 and 1.60 for predicting no change"}}, "known_limit": "Against 12 measured cases on GaN and SiC, ten of this method's conduction edges were within about 0.8 eV, as often high as low. MgO's was about 3 eV too low, and that of an oxide of Al and Ti 1.5 eV too high. So a change in the barrier for electrons between insulators was no better than predicting none.", "caveats": ["By our own rule, a cell is partly crystallised if its cations' strongest Bragg peak is over half a perfect crystal's. Glassy ones have 0.15 to 0.4 of it, and some lie between.", "The hybrid's gaps of these glasses can miss those of real films by about 2 eV either way. Silica's is 9.9 eV against a measured 8.9 (Afanas'ev and Stesmans, 2000), and MgO's barriers on GaN are 2.3 eV for holes and 0.1 for electrons, against a measured 1.2 and 2.8 (Supardan and colleagues, 2019)."], "quench_ps": 14.1, "partly_crystallised": false, "density_g_cm3": 6.535, "optical_permittivity_zz": 3.659, "gap_ev": {"r2scan": 4.242, "hse06": 5.123, "dielectric_dependent_pbe0": 6.113, "dielectric_dependent_pbe0_with_vibrations": 5.926}, "cations": {"Hf": {"anions_around": 5.826, "median_bond_angstrom": 2.071}, "Nb": {"anions_around": 5.5, "median_bond_angstrom": 1.943}}, "largest_force_left_ev_angstrom": 0.052, "structure_from_learned_potential": {"lattice_angstrom": [[11.614, 0.0, 0.0], [0.0, 11.614, 0.0], [0.0, 0.0, 11.614]], "sites_fractional": [["Hf", 0.6888, 0.7254, 0.1973], ["O", 0.8513, 0.8739, 0.864], ["O", 0.1038, 0.4415, 0.4821], ["Hf", 0.7768, 0.181, 0.9337], ["O", 0.8987, 0.2479, 0.6695], ["O", 0.344, 0.4321, 0.2217], ["O", 0.9471, 0.0181, 0.6458], ["O", 0.8015, 0.3579, 0.9563], ["O", 0.0618, 0.566, 0.0888], ["O", 0.216, 0.0826, 0.6704], ["O", 0.6802, 0.4741, 0.7194], ["O", 0.5244, 0.4978, 0.96], ["O", 0.2793, 0.8503, 0.5589], ["O", 0.1964, 0.7433, 0.0999], ["Nb", 0.9965, 0.0286, 0.9743], ["Hf", 0.0365, 0.1504, 0.7196], ["O", 0.1645, 0.5958, 0.6584], ["O", 0.1793, 0.6305, 0.8789], ["Hf", 0.4789, 0.1917, 0.0238], ["Hf", 0.9406, 0.3506, 0.5332], ["O", 0.7821, 0.9942, 0.4406], ["Hf", 0.3002, 0.2203, 0.7284], ["Hf", 0.365, 0.7916, 0.1378], ["O", 0.8571, 0.6795, 0.729], ["O", 0.5346, 0.8198, 0.2023], ["O", 0.4631, 0.0616, 0.1429], ["O", 0.9464, 0.4986, 0.6501], ["Nb", 0.2146, 0.585, 0.0202], ["O", 0.6211, 0.1231, 0.5899], ["O", 0.4458, 0.867, 0.0044], ["O", 0.5298, 0.3191, 0.1183], ["O", 0.071, 0.2137, 0.5405], ["Hf", 0.1893, 0.908, 0.7195], ["Hf", 0.658, 0.4358, 0.8838], ["O", 0.6917, 0.0089, 0.2185], ["Nb", 0.2984, 0.2834, 0.2514], ["O", 0.0207, 0.8838, 0.0351], ["O", 0.4157, 0.0304, 0.459], ["Nb", 0.5874, 0.9641, 0.1132], ["Hf", 0.487, 0.4857, 0.1254], ["O", 0.8115, 0.2398, 0.1871], ["Hf", 0.0253, 0.6162, 0.7681], ["Hf", 0.764, 0.1347, 0.3246], ["Nb", 0.9151, 0.5037, 0.9931], ["O", 0.7582, 0.7896, 0.3343], ["O", 0.0831, 0.0025, 0.8273], ["Hf", 0.0137, 0.7407, 0.1185], ["O", 0.0047, 0.7997, 0.2743], ["O", 0.8386, 0.7011, 0.1059], ["Nb", 0.7781, 0.7478, 0.9309], ["Hf", 0.8923, 0.8537, 0.6913], ["Hf", 0.9452, 0.9087, 0.3856], ["Hf", 0.0766, 0.1594, 0.3771], ["O", 0.3725, 0.2783, 0.3957], ["O", 0.7989, 0.4517, 0.5001], ["O", 0.8505, 0.0614, 0.035], ["O", 0.9406, 0.1616, 0.8693], ["O", 0.06, 0.7921, 0.7178], ["O", 0.9511, 0.6698, 0.9313], ["O", 0.2755, 0.3752, 0.6535], ["O", 0.5152, 0.975, 0.7703], ["O", 0.8676, 0.4756, 0.1683], ["O", 0.6183, 0.0784, 0.9871], ["O", 0.0963, 0.9796, 0.4414], ["O", 0.8214, 0.212, 0.4734], ["O", 0.3059, 0.851, 0.8152], ["O", 0.2342, 0.1116, 0.3218], ["Nb", 0.9331, 0.3388, 0.2005], ["O", 0.4502, 0.2229, 0.6456], ["O", 0.0993, 0.1189, 0.054], ["O", 0.6048, 0.2668, 0.8844], ["O", 0.156, 0.2477, 0.8297], ["O", 0.8952, 0.8111, 0.5194], ["O", 0.2431, 0.4275, 0.0004], ["O", 0.0024, 0.4678, 0.8686], ["O", 0.0105, 0.3434, 0.0534], ["O", 0.6053, 0.578, 0.2008], ["O", 0.3742, 0.6247, 0.0849], ["O", 0.5262, 0.8046, 0.4758], ["O", 0.6088, 0.1904, 0.3556], ["O", 0.7357, 0.1214, 0.7771], ["O", 0.7007, 0.6699, 0.5537], ["Hf", 0.4786, 0.8298, 0.8366], ["Hf", 0.4925, 0.1752, 0.4743], ["O", 0.7656, 0.5675, 0.9394], ["O", 0.4518, 0.718, 0.6949], ["O", 0.6904, 0.8335, 0.0481], ["O", 0.7366, 0.9174, 0.6424], ["Hf", 0.2718, 0.963, 0.404], ["O", 0.9651, 0.315, 0.3572], ["Hf", 0.7917, 0.1015, 0.6036], ["Hf", 0.7031, 0.8318, 0.4934], ["Nb", 0.4031, 0.7394, 0.5499], ["Hf", 0.1606, 0.2736, 0.9995], ["O", 0.3463, 0.5962, 0.4915], ["O", 0.3106, 0.2263, 0.0908], ["O", 0.3994, 0.1772, 0.8637], ["O", 0.9451, 0.0731, 0.3062], ["Hf", 0.5612, 0.1351, 0.7572], ["O", 0.3088, 0.8517, 0.2869], ["O", 0.6381, 0.7455, 0.8523], ["Nb", 0.7825, 0.552, 0.6224], ["Nb", 0.2269, 0.4944, 0.5605], ["O", 0.1379, 0.2913, 0.2449]]}, "structure_after_r2scan": {"lattice_angstrom": [[11.56, -0.278, -0.041], [-0.278, 11.545, -0.079], [-0.041, -0.079, 11.756]], "sites_fractional": [["Hf", 0.6904, 0.731, 0.1951], ["O", 0.8588, 0.8755, 0.8655], ["O", 0.1012, 0.4421, 0.4896], ["Hf", 0.7796, 0.1818, 0.9289], ["O", 0.9009, 0.2482, 0.6717], ["O", 0.3486, 0.4273, 0.2221], ["O", 0.9442, 0.0181, 0.6497], ["O", 0.7996, 0.3605, 0.9575], ["O", 0.0635, 0.5675, 0.0878], ["O", 0.2164, 0.0871, 0.6699], ["O", 0.6754, 0.4697, 0.7226], ["O", 0.5162, 0.4978, 0.9522], ["O", 0.2762, 0.8552, 0.5595], ["O", 0.1987, 0.7503, 0.093], ["Nb", 0.9909, 0.0234, 0.9687], ["Hf", 0.0376, 0.1535, 0.7197], ["O", 0.1665, 0.5971, 0.6643], ["O", 0.1822, 0.6319, 0.8789], ["Hf", 0.4778, 0.1876, 0.0204], ["Hf", 0.9387, 0.3495, 0.5354], ["O", 0.7773, 0.9913, 0.4442], ["Hf", 0.3045, 0.2264, 0.7287], ["Hf", 0.3668, 0.7979, 0.1402], ["O", 0.8536, 0.6768, 0.7339], ["O", 0.5371, 0.8201, 0.2007], ["O", 0.4634, 0.0565, 0.1384], ["O", 0.9435, 0.5021, 0.6507], ["Nb", 0.2149, 0.5882, 0.0189], ["O", 0.6195, 0.1199, 0.5889], ["O", 0.4516, 0.8652, 0.0028], ["O", 0.5329, 0.3228, 0.106], ["O", 0.0704, 0.2139, 0.5433], ["Hf", 0.1903, 0.9126, 0.7204], ["Hf", 0.6527, 0.4363, 0.8851], ["O", 0.6952, 0.0069, 0.2186], ["Nb", 0.2986, 0.2775, 0.2503], ["O", 0.0162, 0.8876, 0.044], ["O", 0.4092, 0.035, 0.4589], ["Nb", 0.5913, 0.9661, 0.1085], ["Hf", 0.4821, 0.4871, 0.1172], ["O", 0.8186, 0.2355, 0.1898], ["Hf", 0.0247, 0.6174, 0.7706], ["Hf", 0.7661, 0.1331, 0.3272], ["Nb", 0.9136, 0.5015, 0.9934], ["O", 0.7648, 0.7922, 0.3343], ["O", 0.0829, 0.003, 0.8263], ["Hf", 0.0178, 0.7421, 0.1213], ["O", 0.01, 0.7958, 0.2776], ["O", 0.8392, 0.7053, 0.1058], ["Nb", 0.7794, 0.7483, 0.9331], ["Hf", 0.8915, 0.8507, 0.6916], ["Hf", 0.9377, 0.9018, 0.3829], ["Hf", 0.074, 0.1581, 0.3814], ["O", 0.3787, 0.2763, 0.3904], ["O", 0.7936, 0.4426, 0.5058], ["O", 0.8469, 0.0615, 0.0276], ["O", 0.9428, 0.1635, 0.868], ["O", 0.0589, 0.7918, 0.7164], ["O", 0.9529, 0.67, 0.934], ["O", 0.2805, 0.3805, 0.6547], ["O", 0.5176, 0.9727, 0.7703], ["O", 0.8758, 0.4726, 0.1672], ["O", 0.6209, 0.0816, 0.9884], ["O", 0.0904, 0.9798, 0.4436], ["O", 0.8237, 0.2079, 0.4776], ["O", 0.3057, 0.8566, 0.8143], ["O", 0.2294, 0.1113, 0.3223], ["Nb", 0.9427, 0.3387, 0.203], ["O", 0.4529, 0.2268, 0.6436], ["O", 0.0971, 0.1175, 0.048], ["O", 0.6062, 0.2638, 0.8802], ["O", 0.1618, 0.2521, 0.8299], ["O", 0.8942, 0.8103, 0.5217], ["O", 0.2481, 0.4311, 0.0042], ["O", 0.9987, 0.4671, 0.8689], ["O", 0.0137, 0.3415, 0.0536], ["O", 0.6069, 0.5796, 0.1903], ["O", 0.3732, 0.6295, 0.0918], ["O", 0.5246, 0.8063, 0.4754], ["O", 0.6124, 0.1878, 0.3567], ["O", 0.7337, 0.1188, 0.7752], ["O", 0.7004, 0.6619, 0.5508], ["Hf", 0.4774, 0.828, 0.836], ["Hf", 0.4952, 0.1793, 0.4741], ["O", 0.7638, 0.568, 0.9423], ["O", 0.4467, 0.7197, 0.6927], ["O", 0.6938, 0.8366, 0.0484], ["O", 0.7344, 0.9086, 0.6436], ["Hf", 0.264, 0.9626, 0.4037], ["O", 0.9672, 0.3131, 0.3599], ["Hf", 0.7896, 0.0962, 0.6051], ["Hf", 0.7017, 0.8257, 0.4941], ["Nb", 0.3974, 0.7465, 0.5505], ["Hf", 0.1608, 0.2736, 0.9982], ["O", 0.3407, 0.6026, 0.4895], ["O", 0.3109, 0.2237, 0.0891], ["O", 0.4002, 0.1741, 0.8601], ["O", 0.9418, 0.0672, 0.3085], ["Hf", 0.5601, 0.1361, 0.7526], ["O", 0.3078, 0.8526, 0.2893], ["O", 0.6388, 0.7466, 0.8552], ["Nb", 0.7782, 0.5476, 0.624], ["Nb", 0.2272, 0.4977, 0.5661], ["O", 0.1363, 0.2883, 0.2442]]}, "run_times": ["r²SCAN and HSE06 on the channel's crystal in our DFT code (8 atoms): 8 s on 16 vCPUs (Intel Xeon).", "melt, quench and vibrations of the glass with PET-MAD, 6 runs (104 atoms): 2,087 to 2,902 s each on 4 vCPUs (AMD EPYC).", "r²SCAN relaxation of the glass in our DFT code, 6 runs (104 atoms): 132 to 905 s each on 16 vCPUs (AMD EPYC, Intel Xeon).", "levels of the glass in our DFT code, once with HSE06 and twice with dielectric-dependent PBE0, 6 runs (104 atoms): 396 to 592 s each on 16 vCPUs (AMD EPYC, Intel Xeon).", "melt and quench of the insulator on the channel with PET-MAD, 10 runs (265 atoms): 1,234 to 2,702 s each on 16 vCPUs (AMD EPYC, Intel Xeon).", "r²SCAN relaxation of the stack in our DFT code, 10 runs (361 atoms): 233 to 558 s each on 16 vCPUs (AMD EPYC, Intel Xeon)."]}